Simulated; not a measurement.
{"formula": "MgVPt6", "space_group": "P4/mmm", "property": "magnetic ground state among collinear orders", "method": {"name": "r²SCAN", "program": "dft", "known_error": "On metals of V to Ni other than oxides and halides in our tests, it told rightly whether a magnet has a net moment or is an antiferromagnet in 82 of 96, made strong magnets' net moments 14% too large on average, and gave moments to 13 of 22 that have no magnetic order. Its competing phases and elements may have used any of our builds. Put on one zero, their energies agreed within 0.13 meV per atom in nine of ten, but about one magnetic run in fifty ended in another state."}, "notes": ["The moments are spins alone, and a site's is that within a sphere whose radius is about 0.4 of its atom's shortest bond.", "A label such as Pt2 counts that element's sites, in the structure's order.", "The values with spin–orbit coupling rest on a further run, with no atom moved and the spins started along c. All the others leave it out.", "Plain r²SCAN's moments in the antiferromagnetic metals that we tested were about right where the measured ones are large, but 1 to 2 μB too high where those are about 2 μB or less. Plain r²SCAN also gives moments, small or large, to many metals that have no magnetic order."], "caution": "Some of these results are doubtful; see the notes after them.", "values": {"magnetic_order": "antiferromagnetic", "kind_of_order_is_decided_in_this_method": true, "net_moment_μB_per_formula_unit": 0.0, "site_moments_μB": {"V": [1.23, -1.23], "Pt2": [0.07, -0.07], "Pt3": [0.04, -0.04]}, "with_spin_orbit": {"sizes_of_spin_moments_μB": {"V": 1.19}}, "without_it_on_the_same_k_points": {"sizes_of_spin_moments_μB": {"V": 1.21}}, "list_of_orders": [{"order": "the ground state's order (spins opposed in none of the V–V pairs at 3.91 Å and all at 7.82 Å)", "energy_meV_per_magnetic_atom": -9.3}, {"order": "parallel spins", "energy_meV_per_magnetic_atom": 0}, {"order": "spins opposed in all of the V–V pairs at 3.91 Å and all at 7.82 Å", "energy_meV_per_magnetic_atom": 5.4}, {"order": "spins opposed in all of the V–V pairs at 3.91 Å and none at 7.82 Å", "energy_meV_per_magnetic_atom": 23}]}, "structure": {"cell": {"a": 3.906, "c": 7.817}, "sites": [["Mg", "1a", 0, 0, 0], ["V", "1b", 0, 0, 0.5], ["Pt", "1c", 0.5, 0.5, 0], ["Pt", "1d", 0.5, 0.5, 0.5], ["Pt", "4i", 0, 0.5, 0.2572]], "relaxed_in": "r²SCAN", "starting_structure": "a calculated one from the Alexandria database"}, "ground_state": {"method": "r²SCAN", "program": "dft", "energy_above_hull_meV_per_atom": 0}, "notes_on_the_results": {"notes": ["By their coarse meshes of k-points, the list's energies can be several meV off.", "Spins are parallel out to 5.52 Å, and opposed in 1/3 of the V–V pairs at 7.81 Å and in half at 8.74 Å. The spins form alternating (001) layers, 7.8 Å apart.", "This is the lowest state found from seven collinear starts. The list's distances and energies, per V, are from rougher runs with fewer k-points, on the structure relaxed from parallel spins. With the full k-points, and relaxed only where that promised a gain, this state lies 6.4 meV per V below parallel spins. Relaxing this order promised next to no gain, so its structure is the one to which the parallel start relaxed. The list leaves out further states, from +60 up."]}}